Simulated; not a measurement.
{"formula": "ZrMnSb2", "space_group": "C2/m", "property": "magnetic ordering temperature, exchange couplings and magnons", "method": {"name": "r²SCAN linear response, with a classical Monte Carlo", "program": "The DFT code and UppASD 6.0.2"}, "notes": ["These values belong to the calculated collinear order, which may well not be the real one, and another order would have others.", "The spins are turned slightly, with all the electrons free to relax, and the energy is mapped on E = −Σ J e·e over pairs of unit vectors, so a positive J favours parallel spins.", "The model leaves out anisotropy, which can hold a collinear order against a small gain.", "The Curie–Weiss temperature is much rougher than an ordering temperature, and can have the wrong sign where couplings compete.", "A coupling's neighbours are the number of such pairs that an atom of its first site has, on average.", "The values leave out spin–orbit coupling.", "The remaining notes are on the crystal's structure and ground state.", "r²SCAN can give a metal moments that are too large, or that the real one lacks, and can choose the wrong order."], "caution": "Some of these results are doubtful; see the notes after them.", "structure": {"cell": {"a": 16.077, "b": 4, "c": 6.761, "beta": 119.21}, "sites": [["Zr", "4i", 0.1215, 0, 0.1476], ["Mn", "4i", 0.3184, 0, 0.1248], ["Sb", "4i", 0.2181, 0, 0.6578], ["Sb", "4i", 0.5021, 0, 0.2325]], "relaxed_in": "r²SCAN", "starting_structure": "a calculated one from the Alexandria database"}, "values": {"neel_temperature_K": null, "mean_field_temperature_K": null, "curie_weiss_temperature_K": -144, "model_keeps_the_order": false, "magnon_bandwidth_meV": null, "mean_spins_with_what_they_induce_μB": {"Mn": 3.83}, "chief_couplings": [{"pair": "Mn–Mn", "distance_Å": 2.84, "neighbours": 2, "spins": "parallel", "J_meV": -26.5}, {"pair": "Mn–Mn", "distance_Å": 4.0, "neighbours": 2, "spins": "parallel", "J_meV": 14.5}, {"pair": "Mn–Mn", "distance_Å": 5.56, "neighbours": 1, "spins": "opposed", "J_meV": -6.6}, {"pair": "Mn–Mn", "distance_Å": 6.33, "neighbours": 2, "spins": "parallel", "J_meV": 5.4}, {"pair": "Mn–Mn", "distance_Å": 6.76, "neighbours": 2, "spins": "opposed", "J_meV": -7.1}, {"pair": "Mn–Mn", "distance_Å": 7.86, "neighbours": 4, "spins": "opposed", "J_meV": 1.5}, {"pair": "Mn–Mn", "distance_Å": 9.53, "neighbours": 1, "spins": "parallel", "J_meV": 2.0}]}, "ground_state": {"method": "r²SCAN", "program": "dft", "energy_above_hull_meV_per_atom": 80, "magnetic_order": "antiferromagnetic"}, "notes_on_the_results": {"notes": ["In this calculation it is a metal. The moment on Zr (0.21 μB) counts as induced, and not as a spin. Induced moments are by Hirshfeld's partitioning.", "All of one atom's couplings add up to: Mn −0.20 meV. In such a sum each counts as positive where it favours this order. The model fades them out between 12 and 24 Å, and each sum is of the faded ones, though the chief couplings are given whole. Couplings that aren't listed change these sums markedly. In the model, parallel spins lie 19 meV per spin above this order, with the structure held.", "Cooled in UppASD, the model ends in another collinear order, 49 meV per spin below this order. In that state the Mn–Mn pairs at 2.84 Å that are parallel in this order have a mean cosine of −1.00, and the Mn–Mn pairs at 6.33 Å that are parallel in this order have a mean cosine of −1.00.", "In a classical Monte Carlo (UppASD) the cooled state orders at 217 K, against 376 K in mean field. Since that state isn't the collinear order that was calculated, neither of its temperatures is given as a value. Couplings from small turns may not hold so far from the calculated order, so they suggest only that turning some spins would lower it. In one direction the order has next to no stiffness, so the Monte Carlo's figure depends much on the shape of the sample that was simulated, and isn't given as a value.", "The response is on a k-mesh of 240 points, with a smearing of 0.1 eV.", "A metal's distant couplings converge slowly. In our test on 142 metals of up to 16 atoms, by the force theorem, a k-mesh 1.5 times as fine, with the couplings faded out by 36 Å, changed the mean-field temperature by a median 1%. It changed those stiffnesses and magnon speeds that we would give as values by a median 3%, and one in ten by over 14%, and it reversed the order's stability against small turns in 9 of the metals.", "The remaining notes are on the crystal's structure and ground state.", "The crystal's relaxation moved far from the starting structure."]}, "run_times": {"this_property": ["r²SCAN single point (16 atoms, 48 k-points, spin-polarised, light settings): 11 s on 16 vCPUs (Intel Xeon).", "r²SCAN single point with exchange couplings (16 atoms, 240 k-points, spin-polarised): 20 min on 16 vCPUs (Intel Xeon).", "UppASD, classical Heisenberg Monte Carlo temperature scan with the model's ground state (4 spins and 1,202 couplings per cell, supercells of some thousands of spins): 6.5 min on 2 vCPUs (Intel Xeon).", "Together these used 5.7 vCPU-hours."]}}